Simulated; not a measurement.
{"formula": "Rb2N2Se", "space_group": "C2/c", "property": "band gap", "method": {"name": "HSE06, without phonons or spin–orbit coupling, but for the values that name the coupling", "program": "dft", "known_error": "In our tests on 150 semiconductors to which it gave 1 to 4 eV, HSE06 missed the measured gap by 0.3 eV on average, and was up to about 1 eV too narrow in ionic ones."}, "notes": ["In our tests on 16 gaps under 4 eV, HSE06 with the coupling was 0.2 eV narrower than measured on average, and it can be 1 eV narrower in an ionic crystal.", "Coordinates of k are in the reciprocal axes of the conventional cell."], "values": {"band_gap_eV": 2.51, "gap_type": "indirect", "valence_top_at": "zone-boundary point k = (1, 0, 0)", "conduction_bottom_at": "Γ", "least_direct_gap_eV": 2.65, "least_direct_gap_at": "zone-boundary point k = (1, 0, 0)", "band_gap_with_spin_orbit_eV": 2.44}, "structure": {"cell": {"a": 9.861, "b": 5.774, "c": 9.857, "beta": 110.06}, "sites": [["Rb", "8f", 0.1238, 0.2412, 0.1264], ["N", "8f", 0.2309, 0.3285, 0.52], ["Se", "4e", 0, 0.7425, 0.25]], "relaxed_in": "r²SCAN+rVV10", "starting_structure": "a calculated one from the Alexandria database"}, "ground_state": {"method": "r²SCAN+rVV10", "program": "dft", "energy_above_hull_meV_per_atom": 0, "band_gap_eV": 1.72, "magnetic_order": "none"}, "notes_on_the_results": {"notes": ["The gap with spin–orbit coupling is HSE06's, less the 0.07 eV that the coupling takes from the gap in r²SCAN on this structure."]}, "run_times": {"this_property": ["HSE06 single point with band energies (10 atoms, 32 k-points, bands at 1 k-point): 14 s on 16 vCPUs (Intel Xeon).", "r²SCAN single point, 2 runs (10 atoms): 7 s (32 k-points) and 27 s (160 k-points) on 4 vCPUs (Intel Xeon).", "r²SCAN single point with band energies (10 atoms, 32 k-points, bands at 90 k-points): 7 s on 16 vCPUs (Intel Xeon).", "r²SCAN single point with band energies, 2 runs (10 atoms, 32 k-points): 15 s (bands at 17 k-points) and 21 s (bands at 35 k-points) on 4 vCPUs (Intel Xeon).", "r²SCAN+SOC single point with band energies (10 atoms, 32 k-points, with a search for the band edges over many further k-points): 12 s on 16 vCPUs (Intel Xeon).", "Together these used 13 vCPU-minutes.", "Of these, the runs added for a study of the band edges with spin–orbit coupling (methods run: r²SCAN, r²SCAN+SOC) used 9.7 vCPU-minutes.", "A calculation may also rest on runs that weren't added for it."]}}